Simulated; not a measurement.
{"material": "AlN with Zn on 16.7% of the cation sites and Si on 16.7% of the cation sites, as a (0001) film at -1% biaxial strain", "series": ["AlN with 8 X on cation sites and 8 Si on cation sites, in a cell of 48 formula units, as a film at -1% strain: the element X changes", "AlN with 8 Zn on cation sites and 8 X on cation sites, in a cell of 48 formula units, as a film at -1% strain: the element X changes", "AlN with n Zn on cation sites and n Si on cation sites, in a cell of 48 formula units, as a film at -1% strain: the number n changes", "AlN with 8 Zn on cation sites and 8 Si on cation sites, in a cell of 48 formula units, as a film: the strain changes"], "method": "Plane-wave PAW DFT in our DFT code, with static nuclei, in a neutral periodic cell of 48 formula units, Al32Zn8Si8N48. Structures were searched with the learned potential PET-MAD, which also proposed the steps, and relaxed on r²SCAN+rVV10's forces at the k-point (¼, ¼, ¼). Values in r²SCAN, PBEsol and LDA are each relaxed again in that functional, on its own lattice, and HSE06's are single points on the r²SCAN+rVV10 structures. Energies, gaps and charges are taken on four k-points that include Γ, after a search for lower electronic states, which also tries spin in the main method, and in the others if the gap is narrow. A gap is between the last filled and the first empty level there, a defect's included. The smooth cutoff is centred at 570 eV, or 510 eV in HSE06. The film is a bulk cell with no surfaces, whose plane is held at this strain from the same composition's stress-free wurtzite phase (positive is tensile). Its height is free. The cations are in one fixed quasi-random arrangement. Coordinations are Hoppe's effective ones, with their weighted bond lengths. The dopants' and vacancies' sites aren't searched again in the reversed state, so it can differ in energy. Uniform reversal is a climbing elastic band on which the columns of atoms along c are held in step. The atoms are otherwise free. A barrier is its top over the starting state. That top wasn't tested for a second unstable direction, so a lower way may lie beside it. The polarisation is half the charge that a reversal moves along c, by Berry phases. Those phases, and the images' and the reversed state's energies, are at (¼, ¼, ¼). The steepest slope is the field along c at which the band's own path would run downhill throughout. Nothing is relaxed in a field, so it only estimates the intrinsic coercive field. Real films switch by nuclei and moving walls, at lower fields. The free path holds no atoms, and its barrier depends on the cell's size. It was searched with PET-MAD, on which its way between the saddles rests. The other methods have only the saddle that is highest in the main one.", "known_errors": ["The checks against measurements give mean differences, for r²SCAN+rVV10 unless another method is named. Our marks were set beforehand. A value's is in brackets, and changes between compositions or stresses have to be within 50% of their size, with 80% going the right way.", "The polarisation, against the remanent one of AlScN, AlBN, AlYN, AlGdN, GaScN and ZnMgO films: 7% off on 15 values (mark 10%); the changes are 37% off; 6 of 6 go the right way. This met our marks.", "The steepest slope of a uniform reversal's energy against its polarisation, in stress-free cells, against alloy films' coercive fields: 4.0 times as large on 9 values (mark 50%). This missed our marks. In clamped AlScN it's 6 times. Films switch by nuclei and moving walls.", "That slope's relative changes, against those of coercive fields: the changes are 39% off; 12 of 14 go the right way. This met our marks.", "Barriers have no measured values. Other dopants weren't checked, nor the effects of vacancies.", "VASP's r²SCAN+rVV10 differs by 1% on 6 barriers (of 228 meV per formula unit on average).", "In undoped crystals, on 24 barriers (of 409 meV per formula unit on average), the differences from the RPA are 3% for r²SCAN+rVV10, 4% for r²SCAN, 8% for PBEsol, 4% for LDA and 2% for HSE06.", "The free path is searched twice, the second time harder, and the lower sound one is kept. ", "Our DFT code warns that the Berry phases' mesh is coarse, but 2×2×4 k-points changed 7 polarisations by 0.2% at most.", "Another quasi-random arrangement of the dopants changed 12 uniform barriers by 4% on average, and 19 meV per formula unit at most."], "starting_state": {"r²SCAN+rVV10": {"a_A": 3.067, "c_A": 5.025, "c_over_a": 1.638, "mean_u": 0.3766, "least_and_most_buckling_of_a_column_A": [0.52, 0.72], "volume_per_cation_site_A3": 20.47, "by_element": {"Al": {"coordination": 3.9, "bond_A": 1.872, "bader_charge_e": 2.5}, "Zn": {"coordination": 3.9, "bond_A": 1.996, "bader_charge_e": 1.11}, "Si": {"coordination": 3.9, "bond_A": 1.761, "bader_charge_e": 3.15}, "N": {"coordination": 3.7, "bond_A": 1.858, "bader_charge_e": -2.38}}, "mean_stress_in_the_plane_GPa": -4.9}, "gap_eV": {"r²SCAN+rVV10": 3.12, "HSE06": 4.0}}, "uniform_reversal": {"by the layered hexagonal structure": {"motion": "Each buckled layer flattens, and buckles the other way.", "barrier_meV_per_formula_unit": {"r²SCAN+rVV10": 573.3, "r²SCAN": 571.0, "PBEsol": 536.1, "LDA": 553.8, "HSE06": 573.3}, "polarisation_uC_per_cm2": {"r²SCAN+rVV10": 142.7, "r²SCAN": 142.2, "PBEsol": 142.0, "LDA": 144.6}, "steepest_slope_as_a_field_there_and_back_MV_per_cm": {"r²SCAN+rVV10": [47.8, 48.7], "r²SCAN": [48.1, 49.1], "PBEsol": [43.7, 44.7], "LDA": [45.3, 46.3]}, "reversed_state's_energy_meV_per_formula_unit": {"r²SCAN+rVV10": 0.1, "r²SCAN": 0.2, "PBEsol": 0.3, "LDA": 0.3}, "r²SCAN+rVV10": {"anions'_mean_travel_against_the_cations_A": 1.24, "effective_charge_of_an_anion_over_that_travel_e": -2.94, "images": {"charge_switched_uC_per_cm2": [0.0, 4.8, 15.8, 36.7, 66.8, 103.5, 143.5, 183.4, 219.4, 248.4, 269.0, 280.4, 285.4], "energy_meV_per_formula_unit": [0.0, 16.7, 75.2, 197.0, 369.8, 518.5, 573.5, 517.9, 369.0, 198.3, 76.9, 17.5, 0.1], "largest_force_left_eV_per_A": 0.03}}, "top": {"r²SCAN+rVV10": {"a_A": 3.067, "c_A": 4.748, "c_over_a": 1.548, "mean_u": 0.5006, "least_and_most_buckling_of_a_column_A": [-0.01, 0.0], "volume_per_cation_site_A3": 19.34, "by_element": {"Al": {"coordination": 3.3, "bond_A": 1.8, "bader_charge_e": 2.52}, "Zn": {"coordination": 3.2, "bond_A": 1.897, "bader_charge_e": 1.13}, "Si": {"coordination": 3.2, "bond_A": 1.691, "bader_charge_e": 3.16}, "N": {"coordination": 3.3, "bond_A": 1.788, "bader_charge_e": -2.39}}, "mean_stress_in_the_plane_GPa": -30.9}, "gap_eV": {"r²SCAN+rVV10": 3.13, "HSE06": 3.95}}}}, "lowest_free_path_found": {"search": "PET-MAD relaxed 10 paths, towards 1 reversed state. The one that was kept, by its r²SCAN+rVV10 top, began as the route by the layered hexagonal structure, taken by single columns. It has 21 high summits in PET-MAD, of which r²SCAN+rVV10 refined 2.", "barrier_meV_per_formula_unit": {"r²SCAN+rVV10": 94.9, "r²SCAN": 90.7, "PBEsol": 92.1, "LDA": 96.3, "HSE06": 91.7}, "r²SCAN+rVV10": {"barrier_eV_per_cell": 4.56, "barrier_over_the_lowest_uniform_one": 0.17, "columns_at_the_top": {"under a fifth of the way": 7, "on their way": 1, "over four fifths of the way": 16}}, "top": {"r²SCAN+rVV10": {"a_A": 3.067, "c_A": 5.114, "c_over_a": 1.668, "mean_u": 0.5512, "least_and_most_buckling_of_a_column_A": [-0.77, 0.73], "volume_per_cation_site_A3": 20.83, "by_element": {"Al": {"coordination": 3.9, "bond_A": 1.87, "bader_charge_e": 2.5}, "Zn": {"coordination": 3.7, "bond_A": 1.983, "bader_charge_e": 1.1}, "Si": {"coordination": 3.8, "bond_A": 1.749, "bader_charge_e": 3.16}, "N": {"coordination": 3.7, "bond_A": 1.852, "bader_charge_e": -2.38}}, "mean_stress_in_the_plane_GPa": -5.8}, "gap_eV": {"r²SCAN+rVV10": 2.96, "HSE06": 3.83}}}, "changes": {"from": "AlN with Zn on 16.7% of the cation sites and Si on 16.7% of the cation sites, as a (0001) film at 0% biaxial strain", "the barrier to uniform reversal by the layered hexagonal structure, in meV per formula unit": {"r²SCAN+rVV10": 63.9, "r²SCAN": 60.0, "PBEsol": 66.1, "LDA": 69.9, "HSE06": 63.1, "methods_agree_on_the_sign": "yes"}, "the barrier on the lowest free path found, in meV per formula unit": {"r²SCAN+rVV10": 1.9, "r²SCAN": 1.1, "PBEsol": 1.5, "LDA": 2.3, "HSE06": 1.1, "methods_agree_on_the_sign": "too close to tell"}, "the polarisation that reverses by the layered hexagonal structure, in μC/cm²": {"r²SCAN+rVV10": 4.5, "r²SCAN": 4.5, "PBEsol": 4.6, "LDA": 4.8, "methods_agree_on_the_sign": "yes"}}, "r²SCAN+rVV10_structure_at_the_top_by_the_layered_hexagonal_structure": {"cell_A": [[9.201, 0.0, 0.0], [0.0, 10.624, 0.0], [0.0, 0.0, 9.496]], "fractional_positions": {"Al": "0.0059 0.9986 0.9855; 0.1707 0.2515 0.9993; 0.9959 0.1660 0.2175; 0.0005 0.9961 0.4528; 0.1689 0.2527 0.4383; 0.0026 0.1635 0.7201; 0.1583 0.4097 0.7091; 0.9990 0.6708 0.2446; 0.1738 0.9104 0.2189; 0.0031 0.5013 0.4686; 0.9905 0.6656 0.6940; 0.1626 0.9210 0.7192; 0.3428 0.1650 0.2324; 0.4982 0.4191 0.2126; 0.4924 0.2549 0.5014; 0.3300 0.4981 0.9264; 0.4979 0.7487 0.9506; 0.5018 0.9163 0.1946; 0.5022 0.7476 0.4932; 0.5071 0.9219 0.7459; 0.8382 0.2548 0.9609; 0.6616 0.1731 0.2378; 0.6645 0.9962 0.4612; 0.8353 0.2428 0.4769; 0.6694 0.1621 0.6995; 0.8385 0.4132 0.6875; 0.6718 0.4877 0.9447; 0.8267 0.9153 0.1890; 0.6567 0.5047 0.4981; 0.8229 0.7581 0.4738; 0.6775 0.6690 0.7503; 0.8319 0.9205 0.7521", "Zn": "0.1697 0.4259 0.2233; 0.3286 0.0048 0.9626; 0.3387 0.9975 0.4754; 0.3211 0.1557 0.6962; 0.5036 0.4174 0.7234; 0.3386 0.6755 0.7301; 0.6636 0.0198 0.9764; 0.8418 0.7452 0.9633", "Si": "0.0056 0.4979 0.9693; 0.1653 0.7435 0.9367; 0.1694 0.7496 0.5005; 0.4954 0.2525 0.9342; 0.3358 0.6661 0.2097; 0.3308 0.5025 0.5080; 0.8264 0.4196 0.2554; 0.6659 0.6613 0.1912", "N": "0.0023 0.9931 0.2119; 0.1671 0.2483 0.2149; 0.0031 0.1651 0.4502; 0.1761 0.4216 0.4787; 0.9975 0.0008 0.7270; 0.1580 0.2502 0.7232; 0.9998 0.1676 0.9880; 0.1585 0.4199 0.9540; 0.9816 0.5020 0.2472; 0.1765 0.7402 0.2243; 0.0062 0.6745 0.4709; 0.1604 0.9016 0.4718; 0.9984 0.5015 0.6922; 0.1544 0.7507 0.7144; 0.0184 0.6528 0.9683; 0.1571 0.8945 0.9670; 0.3334 0.9974 0.2124; 0.5028 0.2574 0.2175; 0.3351 0.1739 0.4474; 0.4871 0.4268 0.4691; 0.3345 0.9844 0.7260; 0.5016 0.2431 0.7198; 0.3441 0.1826 0.9822; 0.4958 0.4134 0.9672; 0.3422 0.5143 0.2221; 0.5012 0.7370 0.2095; 0.3245 0.6626 0.4727; 0.5067 0.9049 0.4583; 0.3227 0.4996 0.7118; 0.5156 0.7529 0.7372; 0.3229 0.6663 0.9672; 0.5051 0.9099 0.9821; 0.6680 0.0057 0.2313; 0.8302 0.2638 0.2294; 0.6617 0.1702 0.4772; 0.8260 0.4165 0.4692; 0.6705 0.9986 0.7062; 0.8366 0.2491 0.7085; 0.6613 0.1950 0.9609; 0.8501 0.4236 0.9743; 0.6739 0.5016 0.2171; 0.8211 0.7438 0.2258; 0.6647 0.6635 0.4607; 0.8353 0.9203 0.4649; 0.6817 0.5034 0.7263; 0.8339 0.7550 0.7112; 0.6607 0.6541 0.9807; 0.8358 0.9202 0.9762"}}, "run_times": ["one route's r²SCAN+rVV10 relaxations and elastic bands in our DFT code, with starts and steps from PET-MAD (96 atoms): 824 s on 8 vCPUs (AMD EPYC 9755).", "a search for paths with PET-MAD, and its r²SCAN+rVV10 saddles in our DFT code, 2 runs (96 atoms): 2,152 to 5,233 s each on 16 vCPUs (Intel Xeon 6975P-C).", "r²SCAN+rVV10 single points in our DFT code, with a search for lower electronic states and Bader charges (96 atoms): 295 s on 8 vCPUs (AMD EPYC 9755).", "the phases, bands and saddle relaxed again in r²SCAN, in our DFT code, with steps from PET-MAD (96 atoms): 528 s on 8 vCPUs (AMD EPYC 9755).", "r²SCAN single points in our DFT code, with a search for lower electronic states (96 atoms): 56 s on 8 vCPUs (AMD EPYC 9755).", "the phases, bands and saddle relaxed again in PBEsol, in our DFT code, with steps from PET-MAD (96 atoms): 412 s on 8 vCPUs (AMD EPYC 9755).", "PBEsol single points in our DFT code, with a search for lower electronic states (96 atoms): 51 s on 8 vCPUs (AMD EPYC 9755).", "the phases, bands and saddle relaxed again in LDA, in our DFT code, with steps from PET-MAD (96 atoms): 427 s on 8 vCPUs (AMD EPYC 9755).", "LDA single points in our DFT code, with a search for lower electronic states (96 atoms): 38 s on 8 vCPUs (AMD EPYC 9755).", "HSE06 single points in our DFT code, with a search for lower electronic states (96 atoms): 24 s on one H100.", "r²SCAN+rVV10 single points in our DFT code, with a search for lower electronic states and Berry phases (96 atoms): 138 s on 8 vCPUs (AMD EPYC 9755).", "r²SCAN single points in our DFT code, with a search for lower electronic states and Berry phases (96 atoms): 138 s on 8 vCPUs (AMD EPYC 9755).", "PBEsol single points in our DFT code, with a search for lower electronic states and Berry phases (96 atoms): 98 s on 8 vCPUs (AMD EPYC 9755).", "LDA single points in our DFT code, with a search for lower electronic states and Berry phases (96 atoms): 85 s on 8 vCPUs (AMD EPYC 9755)."]}